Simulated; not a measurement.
{"formula": "Pd2HfIn", "space_group": "P4/mmm", "property": "orbital make-up of the electronic states", "method": {"name": "r²SCAN, with Löwdin's projections of the states", "program": "our DFT code", "known_error": "In our tests on 61 crystals, our DFT code and VASP agreed within 0.05 eV on a centre and 1 point on a share nine times in ten, but another choice of orbitals often changes a share by 10 to 60% of itself, and typically moves a centre by 0.1 eV, or by 0.3 for an early metal's d and 0.7 for a metal's p."}, "notes": ["Our DFT code projects the states on free atoms' orbitals, made orthogonal by Löwdin's method, and our own script averages over energy, so counts and shares are approximate.", "A shell's centre is the mean energy of the middle 80% of its filled states, over all its element's atoms, and its marks are the means around their 10% and 90% points. Its count includes its share of the bonds, so a formally empty shell has one too.", "Energies are from the Fermi level, and states are counted down to −12 eV, or −17 for Hf 5d, In 5s and In 5p. A shell may have gaps between its marks, so its centre is a mean and needn't be a level. Weight in a distant band can pull a mark far out, and the centre too.", "Densities of states are of both spins, and are converged to about 5%, except beside narrow peaks and in dips. Those at the Fermi level are averaged over about 0.1 eV, so beside a steep edge they take in its tail.", "The rest of the states lies in shells that aren't named, such as most elements' outer s, or in no orbital, as between the atoms. Most metals' empty p shells aren't projected on, so their neighbours' counts and shares take in part of that weight.", "These states are calculated without spin–orbit coupling, which would split Hf 5d and In 5p."], "values": {"filled_shells": {"Pd 4d": {"electrons_per_atom": 9.2, "centre_eV": -3.66, "lower_mark_eV": -4.9, "upper_mark_eV": -2.2}, "Hf 5d": {"electrons_per_atom": 2.8, "centre_eV": -3.02, "lower_mark_eV": -5.3, "upper_mark_eV": -0.3}, "In 5s": {"electrons_per_atom": 1.1, "centre_eV": -6.02, "lower_mark_eV": -8.4, "upper_mark_eV": -1.4}, "In 5p": {"electrons_per_atom": 2.2, "centre_eV": -3.25, "lower_mark_eV": -6.8, "upper_mark_eV": -0.5}}, "states_at_the_fermi_level_per_eV_per_atom": 0.48, "mean_states_per_eV_per_atom_in_ranges_from_the_fermi_level": {"−1.5 to 0 eV": 0.49, "−0.3 to 0 eV": 0.54, "0 to 0.3 eV": 0.36, "0 to 1.5 eV": 0.52}, "shares_at_the_fermi_level_percent": {"Hf 5d": 42, "Pd 4d": 22, "In 5p": 21, "In 5s": 4, "the rest": 11}, "states_at_the_fermi_level_per_eV_per_atom_of_its_element": {"Pd 4d": 0.21, "Hf 5d": 0.81, "In 5s": 0.076, "In 5p": 0.4}}, "structure": {"cell": {"a": 3.369, "c": 6.382}, "sites": [["Pd", "2g", 0, 0, 0.2285], ["Hf", "1c", 0.5, 0.5, 0], ["In", "1d", 0.5, 0.5, 0.5]], "relaxed_in": "r²SCAN", "starting_structure": "a calculated one from the Alexandria database"}, "ground_state": {"method": "r²SCAN", "program": "our DFT code", "energy_above_hull_meV_per_atom": 60, "magnetic_order": "none"}, "notes_on_the_results": {"notes": ["Within 1.5 eV of the Fermi level the density of states, per eV and atom and averaged over about 0.1 eV, is highest (0.84) at +1.20 eV. Within 1.5 eV of the Fermi level it is lowest (0.27) at −1.30 eV.", "The remaining notes are on the crystal's structure and ground state.", "The crystal lies 60 meV per atom above another structure of this formula, one from the Materials Project in space group Fm-3m."]}, "run_times": {"this_property": ["Our DFT code, r²SCAN single point with density of states (4 atoms, 726 k-points, 3,971-point k-mesh for the density of states): 34 s on 4 vCPUs (Intel Xeon)."]}}